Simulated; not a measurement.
{"material": "amorphous Si₆₅La₃₀Al₅ oxynitride with 19% N", "nominal_atomic_percent": {"Al": 1.88, "La": 11.25, "N": 11.88, "O": 50.62, "Si": 24.38}, "how_its_cells_were_made": "The learned potential PET-MAD-S 1.6 cooled 6 melts of about 100 atoms (starting temperature 3700 to 4100 K) at 82 to 90 K/ps, with its pressure corrected to DFT's, to 45% of their starting temperature, and then to 300 K in a few ps. VASP, in r²SCAN+rVV10 without spin, then relaxed each glass's atoms and volume at 0 K. Springs kept the hot anions from pairing. So fast a quench leaves more disorder than a real glass has, and the composition may really crystallise or unmix.", "cell": "Number 6 of 6. One cell's values scatter about the glass's.", "atoms_in_the_cell": {"Al": 2, "La": 12, "N": 12, "O": 51, "Si": 24}, "structure": {"method": "A learned potential's quench, last relaxed in r²SCAN+rVV10 by our DFT code.", "cubic_cell_side_angstrom": 11.108, "positions_angstrom": {"Al": [[10.66, 5.3, 7.77], [1.99, 10.28, 10.01]], "La": [[1.59, 8.1, 1.38], [11.01, 9.39, 4.07], [10.64, 1.93, 3.2], [8.59, 0.67, 6.32], [7.44, 2.98, 1.31], [0.98, 5.47, 4.65], [9.79, 8.64, 10.78], [4.77, 11.04, 6.77], [2.39, 7.73, 8.37], [4.34, 2.32, 0.02], [7.92, 10.51, 2.18], [4.62, 3.28, 4.13]], "N": [[5.05, 5.02, 0.1], [1.45, 0.15, 3.18], [5.37, 9.74, 2.69], [3.22, 4.61, 7.71], [1.72, 2.2, 5.04], [1.5, 1.97, 0.98], [0.07, 0.64, 10.11], [0.52, 3.88, 7.04], [2.77, 6.65, 10.66], [6.1, 1.38, 2.39], [2.27, 10.54, 5.67], [8.53, 10.87, 10.41]], "O": [[6.01, 10.16, 10.43], [5.28, 3.56, 9.0], [6.94, 2.12, 5.55], [0.99, 5.48, 9.0], [6.46, 1.58, 10.56], [6.13, 7.09, 3.03], [9.17, 9.03, 6.12], [6.16, 6.05, 8.62], [0.3, 9.26, 7.07], [4.03, 0.77, 4.18], [5.39, 7.6, 10.79], [9.33, 8.17, 8.6], [2.16, 7.13, 6.02], [8.53, 6.08, 3.3], [2.33, 10.32, 8.2], [9.34, 1.41, 1.18], [8.04, 8.1, 1.45], [7.9, 3.15, 7.73], [0.83, 7.34, 3.46], [3.45, 5.39, 4.6], [8.97, 3.57, 3.08], [7.07, 7.52, 6.49], [3.55, 9.28, 10.05], [4.58, 6.91, 6.65], [10.46, 9.37, 1.91], [7.39, 4.31, 10.17], [9.41, 4.95, 8.84], [6.78, 10.1, 5.72], [0.87, 3.99, 2.82], [8.07, 4.58, 5.46], [1.78, 10.31, 0.7], [1.57, 2.97, 9.37], [6.78, 0.3, 8.2], [3.43, 3.46, 2.1], [0.12, 6.58, 0.2], [5.68, 4.2, 6.49], [9.28, 0.05, 4.07], [6.53, 4.28, 3.28], [8.03, 8.5, 4.02], [5.39, 8.58, 8.35], [4.27, 2.09, 6.99], [10.6, 6.75, 6.78], [3.7, 0.57, 1.64], [10.11, 2.35, 5.52], [1.62, 4.41, 0.34], [4.06, 8.0, 4.33], [3.97, 7.32, 1.79], [9.18, 2.49, 9.96], [0.36, 0.88, 7.08], [2.75, 0.89, 10.08], [0.95, 8.79, 9.88]], "Si": [[4.5, 3.59, 7.54], [5.87, 7.22, 7.54], [0.48, 2.34, 6.19], [2.06, 0.44, 1.66], [4.9, 8.15, 2.93], [7.0, 0.22, 9.82], [7.63, 8.76, 5.58], [1.77, 4.08, 8.21], [1.87, 3.53, 1.66], [1.34, 5.78, 10.67], [10.11, 8.26, 7.25], [8.01, 4.62, 3.82], [8.51, 3.69, 9.15], [4.29, 6.52, 0.31], [7.7, 7.38, 2.82], [4.9, 0.24, 2.74], [2.33, 0.68, 4.55], [9.64, 1.01, 10.67], [5.9, 4.89, 9.77], [7.16, 3.51, 6.31], [1.3, 10.62, 7.0], [5.09, 8.94, 9.98], [3.59, 6.82, 5.35], [1.32, 1.69, 10.34]]}}, "density": {"method": "The volume that VASP's r²SCAN+rVV10 gave after the learned potential's quench.", "known_error": "It was 4% from the measured density (root mean square) in 45 oxide glasses and dense films.", "g_per_cm3": 4.09}, "thermal_conductivity": {"method": "Calculated by the harmonic theory of Allen and Feldman, in r²SCAN+rVV10 without spin, by our plane-wave PAW DFT code. That relaxed the cell's atoms again at its volume, to 0.003 eV/Å, and found its force constants by perturbation theory, at 500 eV and Γ. They were interpolated to 4×4×4 wavevectors, with the long-ranged forces of the Born charges. A mode's diffusivity sums its couplings to the others by the heat flux, and we gave that sum's delta function a Gaussian's standard deviation of 1.3 meV, which is four spacings of the lower half of the modes. The modes have Bose–Einstein statistics, and the structure is frozen at every temperature. Anharmonicity, the long free paths of sound waves, any electrons' heat and a film's interfaces are left out.", "known_error": "It usually reads low, and it failed its check on films. For about 55 bulk oxide glasses at room temperature, it gave a median 0.8 of the measured value, and 0.65 to 1.1 for eight in ten. About a quarter of those were measured as diffusivities, which we multiplied by our own heat capacities. For 19 oxide and nitride films the median was 0.8 too, but that range was 0.5 to 1.6, and it predicted the changes between one laboratory's films no better than assuming none. In–Zn and In–Ga–Zn oxides read 0.45 to 0.75, and no oxide of Hf or Zr could be checked. Other temperatures are nearly unchecked, and the cold values can be much lower still, as Si₃N₄'s was at 100 K.", "at_300_k_w_per_m_k": 0.771, "along_x_y_and_z_at_300_k_w_per_m_k": [0.734, 0.754, 0.826], "by_temperature_w_per_m_k": {"100 K": 0.381, "150 K": 0.53, "200 K": 0.637, "250 K": 0.715, "300 K": 0.771, "400 K": 0.847, "500 K": 0.892, "600 K": 0.921}}, "dielectric_response": {"method": "Perturbation theory in r²SCAN+rVV10 by our DFT code, on a shifted 2×2×2 mesh, with the ions' part from the harmonic modes at Γ. One soft mode can dominate that part in a cell.", "known_error": "These weren't themselves checked against measurements. In 356 oxide cells both constants were a median 2% above those of a method in VASP, whose static constant erred by about 25% against measured oxides. That one was 1.6 to 1.8 times too high for five of nine films with much La or Zr, and only 0.4 to 0.6 of the four highest measured constants, those of Nb₂O₅, SrTa₂O₆, LaLuO₃ and a bismuth borate.", "electronic_dielectric_constant": 3.35, "static_dielectric_constant": 14.3, "mean_born_charges_e": {"Al": 2.9, "La": 3.97, "N": -2.3, "O": -2.04, "Si": 3.25}}, "run_times": ["r²SCAN+rVV10 relaxation, perturbation theory with a field and Allen–Feldman sums in our DFT code (101 atoms): 472 s on 16 vCPUs (AMD EPYC)."]}